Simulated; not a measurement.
{"formula": "Mg2RuZn3", "space_group": "R-3m", "property": "Bader charges", "method": {"name": "r²SCAN, with Bader's analysis of the density", "program": "our DFT code", "known_error": "In our tests on over 100 crystals, our DFT code's and VASP's mean charges of an element differed by 0.01 e in the median, and by about 0.3 e at most, in perchlorates, where our DFT code's match a calculation with all the electrons."}, "notes": ["A Bader charge is not an oxidation state: in a salt it's usually smaller, and in an alloy it also counts how the atoms share the space.", "Our own script averages the atoms' charges, and gives any maximum of the density on a bond between two like atoms of a non-metal or metalloid to those atoms.", "Electrons between the atoms, as in an electride, count as an atom's unless the density has a maximum there."], "values": {"mean_charges_e": {"Mg": 1.56, "Ru": -1.88, "Zn": -0.41}, "mean_basin_volumes_Å3": {"Mg": 6.4, "Ru": 28.1, "Zn": 17.8}}, "structure": {"cell": {"a": 5.056, "c": 12.786}, "sites": [["Mg", "6c", 0, 0, 0.3653], ["Ru", "3a", 0, 0, 0], ["Zn", "9d", 0.5, 0, 0.5]], "relaxed_in": "r²SCAN", "starting_structure": "a calculated one from the Alexandria database"}, "ground_state": {"method": "r²SCAN", "program": "our DFT code", "energy_above_hull_meV_per_atom": 0, "magnetic_order": "none"}, "run_times": {"this_property": ["Our DFT code, r²SCAN single point with Bader charges (6 atoms, 1,024 k-points): 13 s on 4 vCPUs (AMD EPYC)."]}}